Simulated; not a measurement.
{"formula": "LuCrB4", "space_group": "Pbam", "property": "magnetocrystalline anisotropy and orbital moments", "method": {"name": "r²SCAN with spin–orbit coupling, in the projected form, by second variation, summed by tetrahedra, without the spins' canting", "program": "dft", "known_error": "On 20 ferromagnetic metals in our tests, given their measured structures and orders, it had the measured easy direction for 16 and the anisotropy constant within a factor of two for 10, but another order can reverse its sign. r²SCAN has no unique form for spins that can tilt. On 60 random magnets with small cells, in the DFT code but with smearing, older PAW data and coarser k-meshes, the spin–orbit part in its multicollinear form, which we trust less, differed from the projected form's by a median of 21%, and had the other sign for 6."}, "notes": ["In the calculated order, spins are opposed in all of the Cr–Cr pairs at 2.41 Å and in none at 3.39 Å. The real crystal's pattern can be another.", "The anisotropy is for 0 K, and includes the dipolar energy. We haven't tested the orbital moments against measurements.", "The remaining notes are on the crystal's structure and ground state.", "r²SCAN can give a metal moments that are too large, or that the real one lacks, and can choose the wrong order."], "values": {"anisotropy_constant_MJ_per_m3": 0.049, "anisotropy_energy_meV_per_magnetic_atom": 0.017, "easy_axis": "a", "hard_axis": "c", "direction_is_clear_of_the_k_point_error": true, "orbital_moments_μB": {"spins along a": {"Cr": -0.017}, "spins along b": {"Cr": -0.016}}}, "structure": {"cell": {"a": 5.874, "b": 11.35, "c": 3.386}, "sites": [["Lu", "4g", 0.1249, 0.1511, 0], ["Cr", "4g", 0.1273, 0.417, 0], ["B", "4h", 0.0242, 0.6926, 0.5], ["B", "4h", 0.1143, 0.5474, 0.5], ["B", "4h", 0.1355, 0.968, 0.5], ["B", "4h", 0.2149, 0.8147, 0.5]], "relaxed_in": "r²SCAN", "starting_structure": "a calculated one from the Materials Project"}, "ground_state": {"method": "r²SCAN", "program": "dft", "energy_above_hull_meV_per_atom": 0, "magnetic_order": "antiferromagnetic"}, "notes_on_the_results": {"notes": ["Spin–orbit coupling is added to the collinear state by second variation. In r²SCAN the spin moments within atomic spheres are Cr ±1.53 μB.", "The easiest direction is a. Spins along b cost 0.0174 meV per magnetic atom more, and along c, the hardest, 0.2469. The barrier between the first two is K = 0.049 MJ/m³, to within about 0.008 from the k-points and how they are summed.", "In meV per magnetic atom, the energy along b less that along a is made of +0.0123 from spin–orbit coupling in second variation with smearing, +0.0016 from removing the smearing and +0.0035 from the dipolar fields between the atoms (without a sample's shape). Half the change in each element's spin–orbit energy is Lu +0.0088, Cr +0.0033, B +0.0000. That splits what two elements cause together equally between them, and would add up to the first part if second order were exact.", "Orbital moments are means over a site's atoms, projected on orthogonalised (Löwdin) atomic orbitals, in second variation, and positive where parallel to the atom's spin.", "The dipolar part is summed over the spin density of the run without spin–orbit coupling. It leaves out each atom's field on itself, taking an atom to be all the points that lie nearest to it. With touching spheres as the atoms, it would be +0.0037 meV per magnetic atom, in place of +0.0035.", "In its projected form, r²SCAN sees the spin density only along the direction that is being tested, so a tilt of the spins away from that direction has no exchange field. Symmetry lets the spins cant when they lie along some of these directions. The projected form leaves out the energy of that canting, which can exceed the whole anisotropy, and reverse its sign.", "The finest k-mesh has 1,728 points. The directions' energies are summed on it by tetrahedra, which have no smearing but converge more slowly with the k-mesh. The density, the spin and orbital moments and the elements' shares have a Gaussian smearing of 0.1 eV. The PAW data and the cutoff, of 528 eV, are the defaults of the DFT code."]}, "run_times": {"this_property": ["r²SCAN single point (24 atoms, 216 k-points, spin-polarised): 67 s on 8 vCPUs (Intel Xeon).", "NumPy and SciPy, dipolar sum over the spin density: 12 s on 8 vCPUs (Intel Xeon).", "r²SCAN single point with force-theorem magnetic anisotropy, continued from the converged state (24 atoms, 216 k-points, 1,728-point k-mesh for the non-self-consistent bands, spin-polarised): 11 min on 8 vCPUs (Intel Xeon).", "Together these used 98 vCPU-minutes."]}}